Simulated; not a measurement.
{"formula": "GeO2", "space_group": "C2", "property": "band gap", "method": {"name": "HSE06, without phonons or spin–orbit coupling, but for the values that name the coupling", "program": "dft", "known_error": "In our tests on crystals other than halides to which it gave 4 to 6 eV, HSE06 missed 14 measured band gaps by 0.4 eV on average, nearly always too narrow, and 28 edges of absorption by as much, either way."}, "structure": {"cell": {"a": 7.479, "b": 8.606, "c": 7.035, "beta": 116.17}, "sites": [["Ge", "4c", 0.1035, 0, 0.3628], ["Ge", "4c", 0.2019, 0.6803, 0.2177], ["O", "2a", 0, 0.6043, 0], ["O", "2b", 0, 0.889, 0.5], ["O", "4c", 0.0788, 0.132, 0.8012], ["O", "4c", 0.188, 0.8836, 0.2187], ["O", "4c", 0.1976, 0.6047, 0.4466]], "relaxed_in": "r²SCAN", "starting_structure": "a calculated one from the Alexandria database"}, "values": {"band_gap_eV": 5.38, "gap_type": "direct", "valence_top_at": "Γ", "conduction_bottom_at": "Γ", "least_direct_gap_eV": 5.38, "band_gap_with_spin_orbit_eV": 5.38}, "measured": ["Measured on GeO2 (rutile, P42/mnm): band gap 4.68 eV.", "Measured on GeO2 (rutile, P42/mnm): optical gap 5.35 eV (direct-allowed transition).", "Measured on GeO2 (amorphous): optical gap 5.63 eV."], "ground_state": {"method": "r²SCAN", "program": "dft", "energy_above_hull_meV_per_atom": 130, "band_gap_eV": 4.14, "magnetic_order": "none"}, "notes_on_the_results": {"notes": ["Spin–orbit coupling doesn't change the gap in r²SCAN on this structure, and so is taken not to change HSE06's.", "The remaining notes are on the crystal's structure and ground state.", "The crystal lies 130 meV per atom above another structure of this formula, one from the Materials Project in space group P4_2/mnm."]}, "run_times": {"this_property": ["HSE06 single point with band energies (12 atoms, 30 k-points, bands at 5 k-points): 19 s on 16 vCPUs (AMD EPYC).", "r²SCAN+SOC single point with band energies (12 atoms, 45 k-points, with a search for the band edges over many further k-points): 27 s on 16 vCPUs (AMD EPYC).", "Together these used 12 vCPU-minutes.", "Of these, the runs added for a study of the band edges with spin–orbit coupling (methods run: r²SCAN+SOC) used 7.2 vCPU-minutes.", "A calculation may also rest on runs that weren't added for it."]}}